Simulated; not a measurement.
{"formula": "Sr3CuSb2O9", "space_group": "C2/m", "property": "magnetic ordering temperature, exchange couplings and magnons", "method": {"name": "r²SCAN+U (U = 3 eV on Cu) fit to collinear orders' energies, with a classical Monte Carlo", "program": "The DFT code and UppASD 6.0.2", "known_error": "Our tests had too few crystals with such spins to give its error."}, "notes": ["These values belong to the calculated collinear order, which may well not be the real one, and another order would have others.", "The couplings are from the energies of collinear orders, with the relaxed crystal held. 13 runs were made, in cells of up to 60 atoms. The k-meshes have 12 to 24 points.", "Without a U, this fit gave KCuF₃ five times its measured temperature, so with spins on Cu its temperatures may be far too high.", "The model leaves out anisotropy, which can hold a collinear order against a small gain.", "The Curie–Weiss temperature is much rougher than an ordering temperature, and can have the wrong sign where couplings compete.", "A coupling's neighbours are the number of such pairs that an atom of its first site has, on average.", "With the same couplings, quantum spins S would have mean-field and Curie–Weiss temperatures (S + 1)/S times as large as these classical ones.", "With a U the couplings and magnons may still be too strong. Classical spins order too low, which can hide that in the temperature.", "The values leave out spin–orbit coupling.", "The remaining notes are on the crystal's structure and ground state.", "In our tests on ten oxides and oxychlorides of divalent Cu, the gap in r²SCAN with a U missed measured ones by 0.4 eV on average, and was from 1.0 too narrow to 0.4 too wide.", "r²SCAN+U can choose the wrong magnetic order, or give one to a crystal that really has none.", "With a U, an order of the d orbitals can distort a crystal far more than it really does."], "caution": "Some of these results are doubtful; see the notes after them.", "structure": {"cell": {"a": 9.707, "b": 5.688, "c": 6.965, "beta": 92.54}, "sites": [["Sr", "2a", 0, 0, 0], ["Sr", "4i", 0.3363, 0, 0.3459], ["Cu", "2c", 0, 0, 0.5], ["Sb", "4i", 0.3259, 0, 0.8267], ["O", "2b", 0, 0.5, 0], ["O", "4e", 0.25, 0.25, 0], ["O", "4i", 0.1458, 0, 0.6951], ["O", "8j", 0.1029, 0.2567, 0.3334]], "relaxed_in": "r²SCAN+U (U = 3 eV on Cu)", "starting_structure": "a calculated one from the Alexandria database"}, "values": {"neel_temperature_K": null, "mean_field_temperature_K": null, "curie_weiss_temperature_K": -54, "model_keeps_the_order": false, "magnon_bandwidth_meV": null, "mean_spins_with_what_they_induce_μB": {"Cu": 1.0}, "chief_couplings": [{"pair": "Cu–Cu", "distance_Å": 5.63, "neighbours": 4, "spins": "opposed", "J_meV": -2.06}, {"pair": "Cu–Cu", "distance_Å": 5.69, "neighbours": 2, "spins": "parallel", "J_meV": -1.66}, {"pair": "Cu–Cu", "distance_Å": 6.97, "neighbours": 2, "spins": "parallel", "J_meV": -0.37}, {"pair": "Cu–Cu", "distance_Å": 8.78, "neighbours": 4, "spins": "opposed", "J_meV": -0.35}, {"pair": "Cu–Cu", "distance_Å": 8.99, "neighbours": 4, "spins": "parallel", "J_meV": -0.04}]}, "ground_state": {"method": "r²SCAN+U", "program": "dft", "energy_above_hull_meV_per_atom": 43, "magnetic_order": "antiferromagnetic"}, "notes_on_the_results": {"notes": ["They are fitted to E = −Σ J e·e over pairs of unit vectors, so a positive J favours parallel spins. There are 5 couplings, out to 9.0 Å, which take in those of longer bonds. The fit misses the energies by 0.06 meV per spin, where those energies span 9.7 meV per spin.", "All of one atom's couplings add up to: Cu +5.41 meV. In such a sum each counts as positive where it favours this order. In the model, parallel spins lie 9.6 meV per spin above this order, with the structure held.", "Cooled in UppASD, the model ends in a spiral or canted state, 0.34 meV per spin below this order. That gain is 11.1% of the cooled state's energy. In that state the Cu–Cu pairs at 5.63 Å that are opposed in this order have a mean cosine of −0.71, and the Cu–Cu pairs at 5.69 Å that are parallel in this order have a mean cosine of 0.00.", "In a classical Monte Carlo (UppASD) the cooled state orders at 9.0 K, against 24 K in mean field. Since that state isn't the collinear order that was calculated, neither of its temperatures is given as a value.", "The remaining notes are on the crystal's structure and ground state.", "The crystal's relaxation began in space group P-3m1 with 15 atoms in the primitive cell, and didn't keep that symmetry."]}, "run_times": {"this_property": ["r²SCAN+U single point, 13 runs (spin-polarised): from 12 s (60 atoms, 12 k-points) to 55 s (60 atoms, 18 k-points) on 16 vCPUs, summing to 6.5 min.", "UppASD, classical Heisenberg Monte Carlo temperature scan with the model's ground state (2 spins and 16 couplings per cell, supercells of some thousands of spins): 23 s on 16 vCPUs (AMD EPYC).", "Together these used 1.8 vCPU-hours."]}}